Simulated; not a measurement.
{"formula": "BaSrInNbO6", "space_group": "F-43m", "property": "Seebeck coefficient against doping and temperature", "of": {"carriers": "holes"}, "method": {"name": "Boltzmann equation at a constant relaxation time, on HSE06's bands with spin–orbit coupling, as our own script fitted them to its levels and r²SCAN's", "program": "The DFT code and BoltzTraP2 26.3.1", "known_error": "In our only tests with gaps over 1 eV in r²SCAN, on three oxides and TiCoSb, whose gaps reach 2.2 eV, it fell short of all 14 measured coefficients, typically by a third."}, "notes": ["BoltzTraP2 interpolated the bands from 68 k-points that symmetry leaves distinct, and misses further points near the edges by about 1 meV.", "Each mass is that of one parabolic band with as many holes and the same conductivity or Seebeck coefficient.", "While one sign of carrier conducts, the coefficient depends on how the relaxation time changes with energy, and not on its length. The second set of values has scattering in proportion to the density of states, which in doped crystals missed measurements by more, nearly always falling short, and sometimes had the wrong sign.", "Doping only moves the Fermi level in the static crystal's bands, which is crude at 10²¹ per cm³. Phonon drag and polarons are left out, and whether the crystal can be so doped or so heated isn't calculated.", "The remaining notes are on the crystal's structure and ground state.", "In a wide-gap oxide of Ti, V, Nb, Ta, Mo or W, the gap in r²SCAN is typically 0 to 15% below the measured edge of absorption, by our tests."], "caution": "Some of these results are doubtful; see the notes after them.", "structure": {"cell": {"a": 8.243}, "sites": [["Ba", "4a", 0, 0, 0], ["Sr", "4b", 0.5, 0.5, 0.5], ["In", "4c", 0.25, 0.25, 0.25], ["Nb", "4d", 0.75, 0.75, 0.75], ["O", "24g", 0.5096, 0.25, 0.25]], "relaxed_in": "r²SCAN", "starting_structure": "a calculated one from the Materials Project"}, "values": {"net_doping_per_cm3": [1e+18, 1e+19, 1e+20, 1e+21], "seebeck_coefficient_microvolt_per_K": {"300 K": [734, 536, 340, 159], "600 K": [817, 618, 420, 226], "900 K": [858, 660, 462, 265]}, "seebeck_coefficient_with_scattering_by_density_of_states_microvolt_per_K": {"300 K": [662, 464, 274, 124], "600 K": [768, 570, 373, 185], "900 K": [816, 617, 419, 225]}, "conductivity_over_relaxation_time_1e18_per_ohm_m_s": {"300 K": [0.014, 0.14, 1.4, 14], "600 K": [0.013, 0.13, 1.3, 13], "900 K": [0.012, 0.12, 1.2, 12]}, "fermi_level_below_the_valence_band_top_eV": {"300 K": [-0.15, -0.09, -0.03, 0.05], "600 K": [-0.36, -0.24, -0.12, 0.01], "900 K": [-0.59, -0.41, -0.23, -0.05]}, "conductivity_mass_in_electron_masses": {"300 K": [2.0, 2.0, 2.0, 2.0], "600 K": [2.1, 2.1, 2.1, 2.1], "900 K": [2.3, 2.3, 2.3, 2.4]}, "seebeck_mass_in_electron_masses": {"300 K": [6.4, 6.5, 6.5, 6.6], "600 K": [6.1, 6.1, 6.1, 6.0], "900 K": [5.6, 5.6, 5.6, 5.5]}, "highest_power_factor_over_relaxation_time_1e10_W_per_m_K2_s": {"300 K": 36, "600 K": 67, "900 K": 83}, "doping_at_that_power_factor_per_cm3": {"300 K": 1e+21, "600 K": 1e+21, "900 K": 1e+21}, "seebeck_coefficient_at_that_power_factor_microvolt_per_K": {"300 K": 159, "600 K": 226, "900 K": 265}, "gap_of_these_bands_eV": 5.17}, "ground_state": {"method": "r²SCAN", "program": "dft", "energy_above_hull_meV_per_atom": 23, "magnetic_order": "none"}, "notes_on_the_results": {"notes": ["The bands are r²SCAN's, corrected by a fit to HSE06's own levels at 52 k-points. Near the edges the fit misses a point that is left out of it by about 1 meV, on average.", "The bands have a gap of 5.17 eV, against a gap of 4.09 eV in r²SCAN with spin–orbit coupling.", "Within 0.3 eV of their top, the valence bands have maxima at Γ (one valley, shared by 2 bands), at Γ (one valley, 0.02 eV lower), at L (4 valleys, 0.16 eV lower) and at L (4 valleys, 0.22 eV lower). Valleys with a barrier of under 15 meV between them count as one.", "The highest power factor is sought among the dopings of 10¹⁷ to 10²¹ per cm³ that give the coefficient the carriers' own sign, and leave the Fermi level within 0.5 eV of the gap. At 300, 600 and 900 K it is still rising at one of those limits."]}, "run_times": {"this_property": ["r²SCAN+SOC single point with band energies, 2 runs (10 atoms, 4×4×4 k-mesh): 16 s (bands at 4 k-points) and 26 s (bands at 20 k-points) on 4 vCPUs (AMD EPYC).", "r²SCAN+SOC single point with band energies (10 atoms, 4×4×4 k-mesh, bands at 72 k-points): 20 s on 16 vCPUs (AMD EPYC).", "Gaussian-process model of a hybrid's correction to the bands, 3 runs: 1 to 3 s each on 4 vCPUs (AMD EPYC), summing to 6 s.", "HSE06+SOC single point with band energies, 2 runs (10 atoms, 3×3×3 k-mesh, light settings): 63 s (bands at 20 k-points) and 96 s (bands at 28 k-points) on 16 vCPUs (AMD EPYC).", "BoltzTraP2, band interpolation and Boltzmann transport (10 atoms, 26 bands, 68 irreducible k-points): 11 s on 4 vCPUs (AMD EPYC).", "BoltzTraP2, band interpolation and search for valleys (10 atoms, 26 bands, 68 irreducible k-points): 4 s on 4 vCPUs (AMD EPYC).", "Together these used 52 vCPU-minutes."]}}